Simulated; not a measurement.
{"formula": "SbI3", "space_group": "R-3", "property": "band gap", "method": {"name": "HSE06, without phonons or spin–orbit coupling, but for the values that name the coupling", "program": "dft", "known_error": "In our tests on 31 oxides and halides of Zn, Cd, Ga, In, Ge, Sn or Sb, HSE06's gap was nearly always narrower than the measured one, by 0.55 eV on average."}, "notes": ["HSE06's band edges were sought on its k-mesh, at points where the ground state's bands lie at or near their edges, and where its own levels pointed to a narrower gap. So a place that symmetry doesn't fix is usually taken from those bands, and is only rough.", "The change that spin–orbit coupling makes to the gap is from HSE06 made self-consistent with it.", "Coordinates of k are in the reciprocal axes of the conventional cell."], "structure": {"cell": {"a": 7.424, "c": 20.703}, "sites": [["Sb", "6c", 0, 0, 0.1683], ["I", "18f", 0.0058, 0.3366, 0.919]], "relaxed_in": "r²SCAN+rVV10", "starting_structure": "a measured one from the Crystallography Open Database"}, "values": {"band_gap_eV": 2.61, "gap_type": "direct", "valence_top_at": "near k = (0, 0, 1.2)", "conduction_bottom_at": "near k = (0, 0, 1.2)", "least_direct_gap_eV": 2.61, "band_gap_with_spin_orbit_eV": 2.16, "gap_type_with_spin_orbit": "indirect", "least_direct_gap_with_spin_orbit_eV": 2.26}, "measured": ["The measured band gap is about 2.1 eV, an indirect gap, at room temperature, on a single crystal, taken here to be of the form with space group R-3 (quoted by Huang et al., arXiv:2008.08959, 2020).", "A measured gap includes the effects of vibrations and of spin–orbit coupling, which usually narrow it, and an optical one is lower again by the exciton's binding. Where the gap is indirect, a value that isn't said to be direct or indirect may be the lowest direct gap.", "Measured: band gap 2.2 eV.", "Measured: band gap 2.3 eV."], "ground_state": {"method": "r²SCAN+rVV10", "program": "dft", "energy_above_hull_meV_per_atom": 0, "band_gap_eV": 2.25, "band_gap_with_spin_orbit_eV": 1.84, "magnetic_order": "none"}, "run_times": {"this_property": ["HSE06 single point with band energies, 2 runs (8 atoms): 22 s (16 k-points, bands at 5 k-points) and 30 s (3×3×3 k-mesh, bands at 8 k-points) on 16 vCPUs (AMD EPYC).", "HSE06+SOC single point with band energies (8 atoms, 16 k-points, bands at 5 k-points): 2.6 min on 16 vCPUs (AMD EPYC).", "Together these used 55 vCPU-minutes."]}}